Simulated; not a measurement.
{"formula": "Fe2RhPt8", "space_group": "C2/m", "property": "electric field gradients and quadrupole couplings", "method": {"name": "r²SCAN", "program": "dft", "known_error": "These runs use the DFT code's usual PAW data, as the ground state did."}, "notes": ["The gradients are for atoms at rest. Vzz is the tensor's principal value of largest size. A site's number counts its element's sites in the structure's order.", "Spin–orbit coupling is left out, which can move the gradients at and beside Pt. In our tests it moved some heavy elements' by next to nothing, and Bi's in Bi₂Se₃ by over half.", "The gradients are those of the magnetic state, whose order, uneven filling of the orbitals or slight distortion can give a site a gradient or an asymmetry that the structure's symmetry forbids. Where it makes a site's atoms differ, the largest is given.", "The remaining notes are on the crystal's structure and ground state.", "r²SCAN puts the magnetic metals Cr, Fe and Co too low in energy beside many of their compounds, so one that has been made can seem unstable, most of all where that element is among its competing phases.", "The magnetic orders were compared without spin–orbit coupling, which is strong on Rh, and can change which is lowest.", "r²SCAN can give a metal moments that are too large, or that the real one lacks, and can choose the wrong order."], "caution": "Some of these results are doubtful; see the notes after them.", "values": {"sites": {"Fe": {"Vzz_1e21_V_per_m2": -1.27, "asymmetry": 0.84}, "Rh": {"Vzz_1e21_V_per_m2": -0.82, "asymmetry": 0.45}, "Pt1": {"Vzz_1e21_V_per_m2": 4.21, "asymmetry": 0.1, "Vzz_axis": "at 49° to its shortest bond (to Fe)"}, "Pt2": {"Vzz_1e21_V_per_m2": -1.33, "asymmetry": 0.87, "Vzz_axis": "at 46° to its shortest bond (to Fe)"}, "Pt3": {"Vzz_1e21_V_per_m2": 5.12, "asymmetry": 0.66, "Vzz_axis": "at 51° to its shortest bond (to Fe)"}, "Pt4": {"Vzz_1e21_V_per_m2": 1.69, "asymmetry": 0.67, "Vzz_axis": "towards a neighbouring Pt"}}}, "structure": {"cell": {"a": 14.002, "b": 3.895, "c": 6.196, "beta": 106.33}, "sites": [["Fe", "4i", 0.2751, 0, 0.3535], ["Rh", "2a", 0, 0, 0], ["Pt", "4i", 0.0984, 0, 0.4567], ["Pt", "4i", 0.1814, 0, 0.9144], ["Pt", "4i", 0.3568, 0, 0.799], ["Pt", "4i", 0.4527, 0, 0.2715]], "relaxed_in": "r²SCAN", "starting_structure": "a calculated one from the Alexandria database"}, "ground_state": {"method": "r²SCAN", "program": "dft", "energy_above_hull_meV_per_atom": 38, "magnetic_order": "ferromagnetic"}, "notes_on_the_results": {"notes": ["At Pt2, a coarser mesh of k-points changes the gradient by 6%.", "By Löwdin's projections in the DFT code, Pt1's d orbitals hold 9.00 electrons, and dxy + dx²−y² − (dxz + dyz)/2 − dz² is −0.07, with z along the axis of Vzz; Pt3's d orbitals hold 9.00 electrons, and dxy + dx²−y² − (dxz + dyz)/2 − dz² is −0.02, with z along the axis of Vzz; Pt4's d orbitals hold 8.98 electrons, and dxy + dx²−y² − (dxz + dyz)/2 − dz² is +0.01, with z along the axis of Vzz. These counts move charge from anions to cations, so they compare only between sites with like neighbours, and to about 0.03 electron. A positive imbalance makes Vzz more positive, but uneven p orbitals, which aren't counted, often outweigh it.", "The gradient at Pt1, Pt2, Pt3 and Pt4 is what is left of large parts that cancel.", "At Fe and Rh, a coarser mesh of k-points may change the gradient by up to a quarter, or by 0.04 × 10²¹ V/m² where it is small.", "We haven't compared a gradient at Pt1, Pt2, Pt3 and Pt4 with measurement, so the known error doesn't cover it.", "Where the asymmetry is near 1, Vzz's sign and axis say little."]}, "run_times": {"this_property": ["r²SCAN single point with electric field gradients (11 atoms, 1,280 k-points, spin-polarised): 3.3 min on 16 vCPUs (Intel Xeon).", "r²SCAN single point with electric field gradients on a coarser k-mesh as a check (11 atoms, 600 k-points, spin-polarised): 68 s on 16 vCPUs (Intel Xeon).", "r²SCAN single point (11 atoms, 640 k-points, spin-polarised): 2.3 min on 16 vCPUs (Intel Xeon).", "Together these used 1.8 vCPU-hours."]}}